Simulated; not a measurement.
{"formula": "HfP2O7", "space_group": "P-1", "property": "Bader charges", "method": {"name": "r²SCAN, with Bader's analysis of the density", "program": "our DFT code", "known_error": "In our tests on over 100 crystals, our DFT code's and VASP's mean charges of an element differed by 0.01 e in the median, and by about 0.3 e at most, in perchlorates, where our DFT code's match a calculation with all the electrons."}, "notes": ["Sites are numbered by element in the order of the structure's list, and are given only where an element's atoms differ by 0.05 e or more.", "A Bader charge is not an oxidation state: in a salt it's usually smaller, and in an alloy it also counts how the atoms share the space.", "Our own script averages the atoms' charges, and gives any maximum of the density on a bond between two like atoms of a non-metal or metalloid to those atoms.", "The values leave out spin–orbit coupling.", "The remaining notes are on the crystal's structure and ground state.", "The gap in r²SCAN is typically 20 to 30% too narrow, by our tests."], "caution": "The crystal's structure or ground state is in some doubt; see the notes after the results.", "values": {"mean_charges_e": {"Hf": 2.87, "P": 3.91, "O": -1.53}, "charges_of_unlike_sites_e": {"O1": -1.52, "O2": -1.51, "O3": -1.51, "O4": -1.6, "O5": -1.52, "O6": -1.51, "O7": -1.51}, "mean_basin_volumes_Å3": {"Hf": 9.9, "P": 2.8, "O": 16.9}}, "structure": {"cell": {"a": 5.045, "b": 7.144, "c": 8.434, "alpha": 91.81, "beta": 94.34, "gamma": 105.66}, "sites": [["Hf", "1a", 0, 0, 0], ["Hf", "1h", 0.5, 0.5, 0.5], ["P", "2i", 0.0013, 0.3663, 0.7399], ["P", "2i", 0.3718, 0.7477, 0.8115], ["O", "2i", 0.0833, 0.8064, 0.1585], ["O", "2i", 0.167, 0.3299, 0.6048], ["O", "2i", 0.1833, 0.8789, 0.8267], ["O", "2i", 0.2024, 0.5348, 0.8578], ["O", "2i", 0.2424, 0.5614, 0.3193], ["O", "2i", 0.3768, 0.1938, 0.0694], ["O", "2i", 0.4474, 0.7266, 0.6421]], "relaxed_in": "r²SCAN", "starting_structure": "a calculated one from the Materials Project"}, "ground_state": {"method": "r²SCAN", "program": "our DFT code", "energy_above_hull_meV_per_atom": 17, "magnetic_order": "none"}, "notes_on_the_results": {"notes": ["The basins leave out 8% of the cell, where the density is under 0.001 electrons per bohr³.", "The remaining notes are on the crystal's structure and ground state.", "The crystal lies 17 meV per atom above another structure of this formula, one from the Materials Project in space group P2_1/c."]}, "run_times": {"this_property": ["Our DFT code, r²SCAN single point with Bader charges (20 atoms, 160 k-points): 24 s on 16 vCPUs (AMD EPYC)."]}}